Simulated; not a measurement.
{"formula": "SiO2", "space_group": "Pm-3m", "property": "lattice thermal conductivity", "of": {"temperature_K": 300}, "method": {"name": "harmonic phonons by finite displacements in r²SCAN", "program": "Our DFT code for the forces and phonopy 4.13 for the interpolation, with our own scripts for the force constants and sums", "known_error": "In our tests of r²SCAN, 11 of 136 crystals with a measured structure had an imaginary mode, and in 7 crystals whose lowest mode was at 20i to 73i cm⁻¹, VASP's lay within 9 cm⁻¹ of it."}, "notes": ["The remaining notes are on the crystal's structure and ground state.", "A real form can lie above another if it is made at high pressure or temperature. DFT can also misrank two forms, as r²SCAN puts rutile above anatase, and hcp Co above bcc.", "The gap in r²SCAN is typically 20 to 30% too narrow, by our tests."], "caution": "Some of these results are doubtful; see the notes after them.", "structure": {"cell": {"a": 11.909}, "sites": [["Si", "24k", 0, 0.1833, 0.3689], ["O", "12h", 0.2166, 0.5, 0], ["O", "12i", 0, 0.2965, 0.2965], ["O", "24m", 0.1109, 0.1109, 0.3396]], "relaxed_in": "r²SCAN", "starting_structure": "a measured one from the Crystallography Open Database"}, "values": {"conductivity_W_per_m_K": null}, "ground_state": {"method": "r²SCAN", "program": "our DFT code", "energy_above_hull_meV_per_atom": 25, "magnetic_order": "none"}, "notes_on_the_results": {"notes": ["No conductivity was calculated, since the Boltzmann equation needs every phonon to be real.", "There are imaginary modes at 2 of the 2 wavevectors that were calculated. The lowest calculated mode is 35i cm⁻¹ at R. It has 100% of its kinetic energy on O. O moves furthest. So the crystal would distort at 0 K, unless zero-point motion prevents it. Heat can make such a structure stable, which harmonic phonons can't show.", "The remaining notes are on the crystal's structure and ground state.", "The crystal lies 25 meV per atom above another structure of this formula, a measured one (COD 9005017) in space group P3_221."]}, "run_times": {"this_property": ["Our DFT code, r²SCAN single point (72 atoms, 2×2×2 k-mesh): 49 s on 4 vCPUs (Intel Xeon).", "Our DFT code, r²SCAN single point, 18 runs: from 14 s (72 atoms, 2×2×2 k-mesh) to 71 s (144 atoms, 4 k-points) on 16 vCPUs, summing to 12 min.", "Our DFT code, r²SCAN DFPT permittivity and Born charges with their ground state (72 atoms, 2×2×2 k-mesh, further k-points of its own for the field's response): 6 s on one H100 GPU.", "phonopy, phonon spectrum and thermal properties from given force constants (72 atoms): 10 s on 4 vCPUs (AMD EPYC).", "phonopy, phonon density of states from given force constants (72 atoms): 2 s on 4 vCPUs (AMD EPYC).", "Together these used 3.2 vCPU-hours and 6 s of an H100."]}}